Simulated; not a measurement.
{"formula": "Y2Ag2SeS3", "space_group": "Cm", "property": "piezoelectric response", "method": {"name": "r²SCAN, from the Berry phases and stresses of strained cells, the Born charges and the vibrations at Γ, at 0 K", "program": "dft", "known_error": "In our tests of r²SCAN on three crystals like wurtzite, d₃₃ was 2 to 20% from the measured one, and a soft crystal's coefficients, or those whose electrons' and atoms' parts largely cancel, can be much further off."}, "notes": ["The coefficients are the independent ones of one domain, in Voigt's notation, with x along a and y in the plane of a and b. e is for a held strain, and d for a free crystal. Both change sign in the inverted crystal.", "The remaining notes are on the crystal's structure and ground state.", "r²SCAN puts Cu's and Ag's filled d levels too high, so such a compound's gap is typically 0.6 to 1.1 eV too narrow, and can close."], "values": {"largest_longitudinal_e_C_per_m2": 0.18, "largest_longitudinal_d_pC_per_N": 1.8, "largest_shear_d_pC_per_N": 7.1, "size_of_hydrostatic_d_pC_per_N": 0.5, "largest_longitudinal_g_mV_m_per_N": 11.8, "largest_thickness_coupling_k2_percent": 0.2, "largest_shear_thickness_coupling_k2_percent": 0.5, "largest_clamped_film_e31f_C_per_m2": 0.33, "largest_harvesting_figure_GPa": 0.75, "e_C_per_m2": {"e11": 0.13, "e12": -0.05, "e13": -0.03, "e15": -0.05, "e24": 0.14, "e26": -0.09, "e31": 0.34, "e32": -0.28, "e33": 0.04, "e35": -0.01}, "d_pC_per_N": {"d11": 1.5, "d12": -0.5, "d13": -0.9, "d15": -1.5, "d24": 4.5, "d26": -3.5, "d31": 3.6, "d32": -3.3, "d33": 0.2, "d35": -0.2}, "elastic_constants_GPa": {"C11": 126, "C12": 35.3, "C13": 50.8, "C22": 127, "C23": 46.7, "C33": 95.8, "C44": 30.2, "C55": 32.3, "C66": 25.7, "C15": -1.1, "C25": -1.4, "C35": -1.2, "C46": -1.1}}, "structure": {"cell": {"a": 9.465, "b": 9.226, "c": 4.135, "beta": 90.85}, "sites": [["Ag", "4b", 0, 0.2493, 0], ["Y", "2a", 0.2401, 0, 0.7917], ["Y", "2a", 0.7544, 0, 0.2519], ["Se", "2a", 0.4501, 0, 0.3001], ["S", "2a", 0.0468, 0, 0.2802], ["S", "4b", 0.2482, 0.3004, 0.7555]], "relaxed_in": "r²SCAN", "starting_structure": "a calculated one from the Open Quantum Materials Database"}, "ground_state": {"method": "r²SCAN", "program": "dft", "energy_above_hull_meV_per_atom": 27, "magnetic_order": "none"}, "notes_on_the_results": {"notes": ["The longitudinal e is largest in size along (x, y, z) = (0.93, 0.00, 0.38), at +0.18 C/m². Of that, +0.16 comes from the electrons with the atoms held, and +0.02 from the atoms' shifts.", "A plate's most nearly longitudinal thickness vibration has a coupling k² of up to 0.2%, with the plate's normal along (x, y, z) = (0.90, 0.00, 0.43). Along it, the static permittivity with the cell held is 17.1, and the stiffness against stretching is 120 GPa. A shear thickness vibration's k² is up to 0.5%, with the normal along (x, y, z) = (−0.09, 0.99, 0.14). Its motion is along (x, y, z) = (−0.33, −0.13, 0.94), with an e of 0.16 C/m² in size and a stiffness at zero field of 30.8 GPa. The static permittivity along that normal is 17.1.", "In a film that its substrate holds in the plane, the transverse coefficient e₃₁,f, which is the charge on its faces for a stretch in the plane, is up to 0.33 C/m² in size, with the film's normal along (x, y, z) = (0.16, 0.00, 0.99). With that normal, e₃₁,f is +0.33 C/m² for a stretch along (x, y, z) = (0.99, 0.00, −0.16), against −0.30 for one across that. Of the +0.33, +0.20 comes from the electrons with the atoms held, and +0.13 from the atoms' shifts, to which the vibration at 201 cm⁻¹ (71% S and 21% Y, by kinetic energy) gives +0.18. The harvesting figure e₃₁,f²/ε is up to 0.75 GPa, with the normal along (x, y, z) = (0.15, 0.00, 0.99), where the film's relative permittivity is 16.7.", "In size, the largest longitudinal d is 1.8 pC/N, along (x, y, z) = (0.96, 0.00, 0.27). The largest voltage coefficient g of a plate with electrodes on its faces, which is d over the free crystal's permittivity, both along its normal, is 11.8 mV m/N, along (x, y, z) = (0.96, 0.00, 0.27). The largest shear coefficient of any cut is 7.1 pC/N in size, with the field along (x, y, z) = (0.17, 0.00, 0.98), and the shear in the plane normal to the field. The hydrostatic coefficient, which is the polarisation that an equal pressure on all sides gives, is 0.5 pC/N in size."]}, "run_times": {"this_property": ["r²SCAN DFPT Γ-point phonons, permittivity and Born charges with their ground state (8 atoms, 128 k-points, further k-points of its own for the field's response): 38 s on 16 vCPUs (AMD EPYC).", "r²SCAN single point with Berry-phase polarisation, 9 runs (8 atoms, 200 k-points): 32 to 50 s each on 4 vCPUs (Intel Xeon), summing to 5.8 min.", "Together these used 33 vCPU-minutes."]}}